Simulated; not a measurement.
{"formula": "K4MnS4", "space_group": "P4_2/nmc", "property": "magnetic ground state among collinear orders", "method": {"name": "r²SCAN+rVV10", "program": "dft", "known_error": "On metals of V to Ni other than oxides and halides in our tests, it told rightly whether a magnet has a net moment or is an antiferromagnet in 82 of 96, made strong magnets' net moments 14% too large on average, and gave moments to 13 of 22 that have no magnetic order. Its competing phases and elements may have used any of our builds. Put on one zero, their energies agreed within 0.13 meV per atom in nine of ten, but about one magnetic run in fifty ended in another state."}, "notes": ["The moments are spins alone, and a site's is that within a sphere whose radius is about 0.4 of its atom's shortest bond.", "The polarisation is averaged over about 0.1 eV.", "r²SCAN+rVV10 can give a metal moments that are too large, or that the real one lacks, and can choose the wrong order."], "caution": "Some of these results are doubtful; see the notes after them.", "structure": {"origin_choice": 2, "cell": {"a": 8.795, "c": 6.544}, "sites": [["K", "8g", 0.25, 0.0252, 0.5934], ["Mn", "2a", 0.75, 0.25, 0.75], ["S", "8g", 0.25, 0.5371, 0.0751]], "relaxed_in": "r²SCAN+rVV10", "starting_structure": "a calculated one from the Alexandria database"}, "values": {"magnetic_order": "ferromagnetic", "kind_of_order_is_decided_in_this_method": true, "net_moment_μB_per_formula_unit": 3.0, "magnetisation_T": 0.14, "site_moments_μB": {"Mn": 2.74, "S": -0.03}, "spin_polarisation_at_fermi_level_percent": 100, "whole_band_gap_of_the_insulating_spin_eV": 2.4, "list_of_orders": [{"order": "parallel spins", "energy_meV_per_magnetic_atom": 0}, {"order": "spins opposed in half of the Mn–Mn pairs at 6.53 Å and 1/4 at 7.03 Å", "energy_meV_per_magnetic_atom": 16.9}, {"order": "spins opposed in all of the Mn–Mn pairs at 6.53 Å and half at 7.03 Å", "energy_meV_per_magnetic_atom": 31}, {"order": "spins opposed in none of the Mn–Mn pairs at 6.53 Å and half at 7.03 Å", "energy_meV_per_magnetic_atom": 53}]}, "ground_state": {"method": "r²SCAN+rVV10", "program": "dft", "energy_above_hull_meV_per_atom": 57}, "notes_on_the_results": {"notes": ["By their coarse meshes of k-points, the list's energies can be several meV off.", "This is the lowest state found from eight collinear starts. The list's distances and energies, per Mn, are from rougher runs with fewer k-points, on the structure to which parallel spins first relaxed. With the two compared states relaxed and with the full k-points, the best other state of short period (spins opposed in none of the pairs at 6.53 Å and half at 7.03 Å) lies 10.0 meV per Mn higher. An order that turns over less often, as with two layers up and two down, or unevenly, as with one spin in four, lies closer to parallel spins, at +7.5 meV per Mn with the full k-points, but isn't counted as the best other state. At least one more order whose period is longer than the shortest in its direction lies closer too, and isn't counted either. The list leaves out further states, from +73 up.", "Parallel spins gain 10.0 meV per Mn on leaving the crystal's symmetry, under which the electrons share a degenerate level's orbitals equally. That comes from filling some of those orbitals rather than others, together with the distortion, and mostly from the filling if the atoms hardly move.", "A distortion to a lower symmetry strains the crystal by up to 2.0% and shifts atoms by up to 0.07 Å, which is averaged out in the structure that is given. Before that averaging, Mn has 4 S (2 at 2.18 and 2 at 2.21 Å).", "It is a half-metal, with its gap in the minority spin.", "The ground state's bands, in r²SCAN+rVV10, touch or overlap only slightly, and that functional can close a real gap."]}}